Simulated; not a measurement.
{"formula": "CaCu6Au6", "space_group": "Immm", "property": "Bader charges", "method": {"name": "r²SCAN, with Bader's analysis of the density", "program": "our DFT code", "known_error": "In our tests on over 100 crystals, our DFT code's and VASP's mean charges of an element differed by 0.01 e in the median, and by about 0.3 e at most, in perchlorates, where our DFT code's match a calculation with all the electrons."}, "notes": ["Sites are numbered by element in the order of the structure's list, and are given only where an element's atoms differ by 0.05 e or more.", "A Bader charge is not an oxidation state: in a salt it's usually smaller, and in an alloy it also counts how the atoms share the space.", "Our own script averages the atoms' charges, and gives any maximum of the density on a bond between two like atoms of a non-metal or metalloid to those atoms.", "Electrons between the atoms, as in an electride, count as an atom's unless the density has a maximum there.", "The values leave out spin–orbit coupling."], "values": {"mean_charges_e": {"Ca": 1.46, "Cu": 0.21, "Au": -0.45}, "charges_of_unlike_sites_e": {"Au1": -0.39, "Au2": -0.54, "Au3": -0.42}, "mean_basin_volumes_Å3": {"Ca": 12.3, "Cu": 11.6, "Au": 20.1}}, "structure": {"cell": {"a": 5.145, "b": 8.851, "c": 8.896}, "sites": [["Ca", "2a", 0, 0, 0], ["Cu", "4j", 0.5, 0, 0.2379], ["Cu", "8k", 0.25, 0.25, 0.25], ["Au", "4g", 0, 0.3417, 0], ["Au", "4h", 0, 0.3143, 0.5], ["Au", "4i", 0, 0, 0.3366]], "relaxed_in": "r²SCAN", "starting_structure": "a calculated one from the Alexandria database"}, "ground_state": {"method": "r²SCAN", "program": "our DFT code", "energy_above_hull_meV_per_atom": 3, "magnetic_order": "none"}, "run_times": {"this_property": ["Our DFT code, r²SCAN single point with Bader charges (13 atoms, 500 k-points): 23 s on 16 vCPUs (Intel Xeon)."]}}